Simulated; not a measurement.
{"formula": "C7H6AgF3N4O3S", "space_group": "P2_1", "property": "surface energy and band edges", "of": {"face": "(1 0 1)", "termination": "H, with F (out of CNHF) at 0.67 Å, CNH (out of CNHF) at 0.89 Å and 2 C at 1.95 Å beneath it as cut"}, "method": {"name": "r²SCAN+rVV10 on a slab, with HSE06 for the band edges that are marked so", "program": "dft", "known_error": "In our tests on ten faces, ionisation energies were on average 0.4 eV off in HSE06 and 0.8 in r²SCAN, and up to 1.1 and 1.7 too low (MgO), and seven faces' affinities 0.3 and 0.4 eV off on average, and up to 0.9 and 1.2; the surface energy is untested."}, "notes": ["The band edges are the crystal's own, and leave out the face's states in the gap.", "Layers, chains or molecules can stay where the learned potential left them, with forces under the limit, so the outer atoms' moves are unsure.", "The cut isn't flat, but goes round some atoms.", "The cut breaks 2.4 Ag–N (2.11 Å) bonds per nm², for the two new faces together.", "The slab is bare and stoichiometric. A learned potential (PET-OMat) chose its cut and starting positions, from which r²SCAN+rVV10 relaxed it, with its middle held. A reconstruction may have been missed.", "The remaining notes are on the crystal's structure and ground state.", "r²SCAN+rVV10 puts Cu's and Ag's filled d levels too high, so such a compound's gap is typically 0.6 to 1.1 eV too narrow, and can close."], "caution": "Some of these results are doubtful; see the notes after them.", "values": {"surface_energy_J_per_m2": 0.3, "ionisation_energy_eV": 5.75, "electron_affinity_eV": 1.92, "ionisation_energy_hse06_eV": 6.12, "electron_affinity_hse06_eV": 1.45, "gap_at_face_eV": 3.2, "empty_surface_states_below_conduction_bottom_eV": 0.63, "tensile_surface_stress_averaged_over_directions_N_per_m": 0.2, "outer_atoms_move_out_from_slab_middle_A": {"H": -0.42}}, "structure": {"cell": {"a": 8.517, "b": 6.419, "c": 9.996, "beta": 90.56}, "sites": [["Ag", "2a", -0.0119, -0.0185, 0.2642], ["C", "2a", 0.0569, 0.4678, 0.1666], ["C", "2a", 0.0773, 0.4719, 0.4232], ["C", "2a", 0.0051, 0.9586, 0.6993], ["C", "2a", 0.0274, 0.964, 0.9549], ["C", "2a", 0.2123, 0.492, 0.1292], ["C", "2a", 0.162, -0.052, 0.6628], ["C", "2a", 0.4672, 0.3191, 0.7107], ["O", "2a", 0.2904, -0.0235, 0.1681], ["O", "2a", 0.4599, 0.669, 0.8397], ["O", "2a", 0.391, 0.1542, 0.3678], ["N", "2a", 0.0696, 0.4838, 0.9421], ["N", "2a", 0.022, 0.9731, 0.4746], ["N", "2a", 0.2151, 0.4998, -0.0046], ["N", "2a", 0.1668, -0.0436, 0.5288], ["H", "2a", 0.2023, 0.478, 0.4409], ["H", "2a", 0.1518, 0.949, 0.9735], ["H", "2a", 0.3084, 0.538, 0.9369], ["H", "2a", 0.3188, 0.5036, 0.1874], ["H", "2a", 0.268, -0.066, 0.7221], ["H", "2a", 0.2615, -0.0086, 0.4708], ["S", "2a", 0.4259, 0.0567, 0.2401], ["F", "2a", 0.3371, 0.3667, 0.641], ["F", "2a", 0.4437, 0.6954, 0.3653], ["F", "2a", 0.4249, 0.2109, 0.8194]], "relaxed_in": "r²SCAN+rVV10", "starting_structure": "a measured one from the Crystallography Open Database", "slab": {"atoms": 150, "thickness_A": 19.4, "surface_cell": {"a": 6.42, "b": 13.2, "gamma": 90.0}}}, "ground_state": {"method": "r²SCAN+rVV10", "program": "dft", "energy_above_hull_meV_per_atom": 297, "magnetic_order": "none"}, "notes_on_the_results": {"notes": ["Relaxing moves H atoms by up to 2.3 Å, so the values are of a face that has rearranged, and may no longer end as it was cut.", "The remaining notes are on the crystal's structure and ground state.", "The crystal's relaxation moved far from the starting structure.", "Its volume ends 7% smaller than in the measured structure from which it began. The calculation leaves out thermal and zero-point expansion."]}, "run_times": {"this_property": ["The learned potential PET-OMat, first guess at the structure, which DFT may not use (50 atoms): 35 s on 4 vCPUs (AMD EPYC).", "The learned potential PET-OMat, screening and relaxations of candidate slabs, 8 runs: from 10 s (at most 128 atoms) to 23 min (at most 200 atoms, 8 faces) on 16 vCPUs, summing to 69 min.", "r²SCAN+rVV10 single point, 17 runs: from 12 s (50 atoms, 32 k-points) to 14 min (300 atoms, 18 k-points, cell with vacuum) on 16 vCPUs, summing to 34 min.", "r²SCAN+rVV10 relaxation in a fixed cell, 4 runs (6 k-points, cell with vacuum): from 1.7 min (100 atoms, 15 steps) to 2.4 min (150 atoms, 17 steps) on 16 vCPUs (AMD EPYC), summing to 8.1 min.", "r²SCAN+rVV10 single point with band energies, 4 runs: from 9 s (50 atoms, 12 k-points, bands at 1 k-point) to 2.0 min (150 atoms, 12 k-points, bands at 14 k-points, cell with vacuum) on 16 vCPUs (AMD EPYC), summing to 4.2 min.", "HSE06 single point with band energies (50 atoms, 12 k-points, bands at 3 k-points): 38 s on 16 vCPUs (AMD EPYC).", "HSE06 single point, 2 runs (100 atoms, cell with vacuum): 31 s (2 k-points) and 80 s (4 k-points) on 16 vCPUs (AMD EPYC).", "Together these used 31 vCPU-hours.", "These runs were for 6 cuts of its faces together."]}}